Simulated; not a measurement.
{"material": "amorphous Si₆₀P₃₀Al₁₀ oxide", "nominal_atomic_percent": {"Al": 3.23, "O": 67.74, "P": 9.68, "Si": 19.35}, "how_its_cells_were_made": "The learned potential PET-MAD-S 1.6 cooled 6 melts of about 99 atoms (starting temperature 4100 to 4500 K) at 89 to 99 K/ps, with its pressure corrected to DFT's, to 45% of their starting temperature, and then to 300 K in a few ps. VASP, in r²SCAN+rVV10 without spin, then relaxed each glass's atoms and volume at 0 K. Springs kept the hot anions from pairing. So fast a quench leaves more disorder than a real glass has, and the composition may really crystallise or unmix.", "cell": "Number 2 of 6. One cell's values scatter about the glass's.", "atoms_in_the_cell": {"Al": 4, "O": 69, "P": 10, "Si": 19}, "structure": {"method": "A learned potential's quench, last relaxed in r²SCAN+rVV10 by our DFT code.", "cubic_cell_side_angstrom": 11.437, "positions_angstrom": {"Al": [[5.76, 1.27, 4.74], [6.59, 9.82, 1.02], [9.37, 6.19, 0.95], [1.99, 1.85, 0.22]], "O": [[11.01, 0.68, 9.87], [5.38, 9.79, 8.56], [1.1, 0.4, 0.53], [9.08, 1.79, 2.51], [5.59, 5.93, 0.12], [7.27, 4.43, 9.84], [9.6, 4.96, 3.93], [8.94, 2.63, 4.94], [4.09, 5.59, 4.54], [9.79, 0.36, 4.52], [3.23, 2.09, 1.4], [4.97, 7.43, 3.16], [5.65, 9.82, 2.57], [10.46, 9.87, 2.78], [4.8, 2.13, 3.58], [5.72, 8.53, 0.26], [4.73, 11.31, 5.11], [7.19, 10.39, 6.7], [10.91, 9.53, 5.39], [1.12, 10.11, 9.99], [1.78, 4.57, 4.9], [10.98, 2.28, 7.75], [7.36, 0.89, 4.21], [1.23, 5.84, 0.48], [4.0, 1.56, 7.78], [3.38, 7.24, 11.37], [8.22, 9.56, 1.39], [1.07, 9.0, 7.56], [10.36, 4.77, 1.13], [8.02, 1.95, 10.89], [9.63, 4.16, 8.97], [5.11, 7.41, 9.39], [1.07, 4.33, 2.55], [10.51, 10.08, 0.19], [7.24, 0.1, 9.09], [2.23, 10.84, 5.52], [7.81, 8.9, 8.79], [6.55, 3.78, 0.8], [2.27, 3.2, 8.24], [3.69, 9.31, 4.08], [10.81, 11.04, 7.48], [8.41, 6.32, 8.22], [9.03, 6.21, 10.69], [3.22, 8.95, 9.02], [6.62, 6.01, 4.62], [1.2, 7.51, 9.83], [10.06, 7.69, 1.39], [2.84, 5.5, 7.04], [2.12, 2.39, 3.77], [0.47, 4.88, 8.02], [5.77, 2.11, 10.24], [7.87, 7.9, 6.35], [0.97, 3.24, 0.13], [2.89, 1.64, 10.1], [5.92, 2.07, 6.3], [7.66, 5.93, 1.62], [4.49, 7.97, 7.0], [6.01, 8.87, 4.87], [2.58, 5.36, 9.68], [1.63, 0.82, 8.1], [10.07, 8.43, 7.65], [5.17, 3.86, 8.03], [3.12, 0.12, 3.22], [6.34, 11.28, 0.15], [3.83, 3.31, 5.95], [11.31, 3.09, 4.45], [5.42, 5.15, 2.5], [10.09, 4.27, 6.32], [8.44, 9.6, 4.43]], "P": [[5.41, 6.03, 3.84], [4.85, 2.8, 7.08], [6.4, 5.24, 1.24], [2.7, 1.79, 8.63], [9.9, 3.87, 4.84], [8.78, 1.39, 3.88], [5.13, 8.93, 3.64], [1.21, 3.59, 3.85], [4.54, 8.47, 8.36], [3.36, 10.84, 4.61]], "Si": [[8.6, 5.31, 9.48], [0.18, 11.02, 10.96], [0.46, 4.5, 0.96], [4.95, 7.37, 11.02], [9.78, 9.26, 1.41], [2.05, 4.82, 8.29], [6.93, 3.16, 10.73], [2.08, 6.5, 10.74], [1.6, 8.89, 9.09], [11.39, 0.83, 8.32], [9.95, 10.17, 4.26], [11.09, 9.5, 6.99], [8.57, 7.85, 7.81], [6.84, 0.84, 10.48], [10.66, 3.86, 7.81], [3.22, 4.79, 5.66], [6.94, 10.18, 8.3], [7.42, 9.22, 5.59], [3.42, 1.71, 2.9]]}}, "density": {"method": "The volume that VASP's r²SCAN+rVV10 gave after the learned potential's quench.", "known_error": "It was 4% from the measured density (root mean square) in 45 oxide glasses and dense films.", "g_per_cm3": 2.28}, "thermal_conductivity": {"method": "Calculated by the harmonic theory of Allen and Feldman, in r²SCAN+rVV10 without spin, by our plane-wave PAW DFT code. That relaxed the cell's atoms again at its volume, to 0.003 eV/Å, and found its force constants by perturbation theory, at 500 eV and Γ. They were interpolated to 4×4×4 wavevectors, with the long-ranged forces of the Born charges. A mode's diffusivity sums its couplings to the others by the heat flux, and we gave that sum's delta function a Gaussian's standard deviation of 1.5 meV, which is four spacings of the lower half of the modes. The modes have Bose–Einstein statistics, and the structure is frozen at every temperature. Anharmonicity, the long free paths of sound waves, any electrons' heat and a film's interfaces are left out.", "known_error": "It usually reads low, and it failed its check on films. For about 55 bulk oxide glasses at room temperature, it gave a median 0.8 of the measured value, and 0.65 to 1.1 for eight in ten. About a quarter of those were measured as diffusivities, which we multiplied by our own heat capacities. For 19 oxide and nitride films the median was 0.8 too, but that range was 0.5 to 1.6, and it predicted the changes between one laboratory's films no better than assuming none. In–Zn and In–Ga–Zn oxides read 0.45 to 0.75, and no oxide of Hf or Zr could be checked. Other temperatures are nearly unchecked, and the cold values can be much lower still, as Si₃N₄'s was at 100 K.", "at_300_k_w_per_m_k": 0.817, "along_x_y_and_z_at_300_k_w_per_m_k": [0.745, 0.871, 0.836], "by_temperature_w_per_m_k": {"100 K": 0.424, "150 K": 0.574, "200 K": 0.68, "250 K": 0.758, "300 K": 0.817, "400 K": 0.9, "500 K": 0.953, "600 K": 0.988}}, "dielectric_response": {"method": "Perturbation theory in r²SCAN+rVV10 by our DFT code, on a shifted 2×2×2 mesh, with the ions' part from the harmonic modes at Γ. One soft mode can dominate that part in a cell.", "known_error": "These weren't themselves checked against measurements. In 356 oxide cells both constants were a median 2% above those of a method in VASP, whose static constant erred by about 25% against measured oxides. That one was 1.6 to 1.8 times too high for five of nine films with much La or Zr, and only 0.4 to 0.6 of the four highest measured constants, those of Nb₂O₅, SrTa₂O₆, LaLuO₃ and a bismuth borate.", "electronic_dielectric_constant": 2.18, "static_dielectric_constant": 4.02, "mean_born_charges_e": {"Al": 2.76, "O": -1.55, "P": 3.44, "Si": 3.22}}, "run_times": ["r²SCAN+rVV10 relaxation, perturbation theory with a field and Allen–Feldman sums in our DFT code (102 atoms): 450 s on 16 vCPUs (AMD EPYC)."]}